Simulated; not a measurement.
{"formula": "EuScIn6", "space_group": "P4/mmm", "property": "Mössbauer parameters", "of": {"nucleus": "151Eu"}, "method": {"name": "r²SCAN", "program": "dft", "known_error": "In our tests its isomer shifts missed 26 measured ones by 1.3 mm/s on average, of a range of 14."}, "notes": ["The parameters are for atoms at rest. Velocities are for the γ ray of 21.54 keV. The coupling is eQVzz, for the ground level's tabulated quadrupole moment Q of +903 mb (Stone, IAEA, INDC(NDS)-0833, 2021).", "The isomer shift is against EuF₃, from the density at the nucleus by a straight line that is fitted to the measured shifts of 26 sites. It spreads the shifts of Eu(II) about half as widely again as they are measured. For Eu(III) it has held only in oxides and a fluoride. Beside Cl and Br, r²SCAN left that ion partly divalent, and its shift 4 mm/s too low. We haven't compared this nucleus's calculated couplings with measured ones.", "Spin–orbit coupling is left out, which can move the gradients at and beside Eu and In. In our tests it moved some heavy elements' by next to nothing, and Bi's in Bi₂Se₃ by over half.", "The gradients are those of the magnetic state, whose order, uneven filling of the orbitals or slight distortion can give a site a gradient or an asymmetry that the structure's symmetry forbids.", "In a metal, Eu that is really trivalent or of intermediate valence can come out too nearly divalent, with a shift that is several mm/s too low.", "The remaining notes are on the crystal's structure and ground state.", "r²SCAN puts Eu's filled 4f levels too high, which narrows the gap of a compound of divalent Eu or closes it, and its volume can be 5% too small.", "r²SCAN can choose the wrong magnetic order in a metal."], "structure": {"cell": {"a": 4.6, "c": 9.161}, "sites": [["Eu", "1a", 0, 0, 0], ["Sc", "1b", 0, 0, 0.5], ["In", "1c", 0.5, 0.5, 0], ["In", "1d", 0.5, 0.5, 0.5], ["In", "4i", 0, 0.5, 0.2606]], "relaxed_in": "r²SCAN", "starting_structure": "a guess, made by putting other elements into another crystal's structure, and relaxing or resizing it with learned potentials"}, "values": {"sites": {"Eu": {"isomer_shift_mm_per_s": -8.4, "quadrupole_coupling_mm_per_s": 4.25, "Vzz_1e21_V_per_m2": 3.38, "asymmetry": 0, "Vzz_axis": "along c"}}}, "ground_state": {"method": "r²SCAN", "program": "dft", "energy_above_hull_meV_per_atom": 0, "magnetic_order": "antiferromagnetic"}, "notes_on_the_results": {"notes": ["No hyperfine field is given, since in our tests at Eu and Gd its contact part was 3 to 8 times the whole measured field."]}, "run_times": {"this_property": ["r²SCAN single point with electric field gradients, 2 runs (16 atoms, spin-polarised): 27 s (243 k-points) and 48 s (512 k-points) on 16 vCPUs (Intel Xeon)."]}}